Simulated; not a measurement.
{"formula": "CsDy2Ag3Te5", "space_group": "Cmcm", "property": "refractive index and optical absorption", "method": {"name": "r²SCAN+rVV10 by independent particles, moved to HSE06's gap, without excitons, local fields, phonons or spin–orbit coupling", "program": "our DFT code", "known_error": "We have no test with 4f electrons held in the core, and in our tests on 54 other crystals with direct gaps over 1.2 eV, it missed the refractive index measured below the gap by 3% on average."}, "notes": ["If p, d or f levels of Te form a band edge, spin–orbit coupling mixes them, which can brighten a weak or forbidden transition, though not one that parity forbids. The 4f electrons of Dy are held in the core, so every transition from or to them is missing, and the real crystal can absorb light below these onsets.", "The onsets share the error of HSE06's gap. In our tests on 80 compounds of Cu or Ag, HSE06 missed the measured gap by 0.35 eV on average, and was usually too narrow.", "The remaining notes are on the crystal's structure and ground state.", "Dy is calculated as trivalent, with its 4f electrons held in the core, so their moment and levels are left out. Its PAW file is pslibrary's, regenerated with an added f projector that was set by agreement with VASP.", "r²SCAN+rVV10 puts Cu's and Ag's filled d levels too high, so such a compound's gap is typically 0.6 to 1.1 eV too narrow, and can close.", "With spin–orbit coupling a gap in r²SCAN+rVV10 is usually too narrow, so it needn't be nearer the real one than the gap without.", "The ground state's values with spin–orbit coupling are our DFT code's without it, plus the changes that VASP finds in r²SCAN, since our DFT code can't add it with our PAW files that hold 4f electrons in the core."], "caution": "Some of these results are doubtful; see the notes after them.", "structure": {"cell": {"a": 4.521, "b": 16.207, "c": 18.476}, "sites": [["Cs", "4c", 0, 0.0567, 0.25], ["Ag", "4c", 0, 0.3405, 0.25], ["Ag", "8f", 0, 0.4179, 0.5334], ["Dy", "8f", 0, 0.1925, 0.5943], ["Te", "4c", 0, 0.7432, 0.25], ["Te", "8f", 0, 0.1765, 0.0715], ["Te", "8f", 0, 0.4356, 0.1193]], "relaxed_in": "r²SCAN+rVV10", "starting_structure": "a measured one from the Crystallography Open Database"}, "values": {"refractive_index_at_long_wavelengths": 2.88, "electronic_permittivity": 8.32, "refractive_index_at_589_nm": 3.52, "refractive_index_at_589_nm_by_polarisation": {"along a": 3.51, "along b": 3.41, "along c": 3.63}, "birefringence_at_long_wavelengths": 0.156, "birefringence_at_589_nm": 0.22, "abbe_number": null, "onset_of_direct_absorption_at_1_per_μm_eV": 2.09, "onset_above_band_gap_eV": 0.46, "onset_of_direct_absorption_at_10_per_μm_eV": 2.53, "direct_absorption_at_589_nm_per_μm": 1.2, "efficiency_of_an_ideal_solar_cell_0.5_μm_thick_by_direct_absorption_percent": 16.5}, "ground_state": {"method": "r²SCAN+rVV10", "program": "our DFT code", "energy_above_hull_meV_per_atom": 0, "magnetic_order_without_4f_moments": "none"}, "notes_on_the_results": {"notes": ["Every transition is moved up by 0.38 eV, which makes the least direct gap 1.76 eV, as in HSE06. The band gap in HSE06 is 1.63 eV, and without phonons nothing is absorbed between the two.", "The transition across r²SCAN+rVV10's least direct gap, at Γ, is forbidden or nearly so: its Kane energy 2|p|²/m is under 0.01 eV. The first transition at that point whose mean Kane energy is 1 eV or more lies 0.41 eV higher.", "Direct absorption that is under 1 per μm, but can still matter in a thick piece, begins at the least direct gap of 1.76 eV.", "The polarisations' onsets lie close together: their spread, from where one reaches 1 per μm to where all do, is 0.06 eV.", "Up to 9 eV, the mean ε₂, smoothed by 0.1 eV, has a peak of 12 at 3.4 eV.", "Light of 589 nm lies above the direct gap, so the index there is the real part of a complex one, which we haven't tested and which can change fast with the wavelength. The mean index rises by 0.5352 from 656 to 486 nm, for an Abbe number of 4.7, which doesn't count, since the crystal absorbs at or near those wavelengths.", "Sunlight (AM1.5G) offers 24.6 mA/cm² above the band gap of 1.63 eV, of which a film 500 nm thick on a mirror, with no reflection at its front, absorbs 13.6 by direct transitions. With only the radiative loss of a perfect absorber with that gap, a film's efficiency would be 16.5%.", "Spin–orbit coupling, which is left out, narrows the least direct gap by an estimated 0.19 eV, and may move the onsets by as much. The absorption at 589 nm could then be much stronger.", "The remaining notes are on the crystal's structure and ground state.", "The ground state's band edges weren't searched for again with spin–orbit coupling, so its gap with that may be too wide."]}, "run_times": {"this_property": ["Our DFT code, HSE06 single point with band energies (22 atoms, 20 k-points, bands at 4 k-points): 7.0 min on 32 vCPUs (AMD EPYC).", "Our DFT code, r²SCAN+rVV10 single point with independent-particle optics (22 atoms, 24 k-points, 306 bands, k·p interpolation between the k-points): 5.4 min on 4 vCPUs (AMD EPYC).", "Our DFT code, r²SCAN+rVV10 single point with independent-particle optics (22 atoms, 24 k-points, 1 k-point for the optics, 55 empty bands): 94 s on 4 vCPUs (AMD EPYC).", "Together these used 4.2 vCPU-hours."]}}